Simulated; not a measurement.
{"formula": "PbTaSe2", "space_group": "P-6m2", "property": "relaxed structure and ground state", "method": {"name": "vdW-DF3-opt2", "program": "VASP 6.6.1", "in_general": "The crystal is relaxed with density functional theory in VASP, a plane-wave PAW code, using vdW-DF3-opt2, a nonlocal van der Waals functional, with spin. DFT starts from a learned potential's guess (PET-MAD or PET-OMat) where that lies near the starting structure, and from the starting structure too where the guess goes far. A few collinear magnetic orders are tried wherever a moment survives, and the relaxation keeps the starting symmetry unless such an order lowers it. All this is at 0 K, for perfectly ordered crystals, without zero-point energy, spin–orbit coupling or a Hubbard U. VASP gives the energies, forces and stresses, and our own optimiser moves the atoms and the cell, with the stress corrected for the finite cutoff."}, "structure": {"cell": {"a": 3.451, "c": 9.414}, "sites": [["Pb", "1a", 0, 0, 0], ["Ta", "1d", "1/3", "2/3", 0.5], ["Se", "2g", 0, 0, 0.3233]], "relaxed_in": "vdW-DF3-opt2", "starting_structure": "a measured one from the Crystallography Open Database", "before_relaxation": {"space_group": "P-6m2", "cell": {"a": 3.44, "c": 9.35}, "sites": [["Pb", "1a", 0, 0, 0], ["Ta", "1d", "1/3", "2/3", 0.5], ["Se", "2g", 0, 0, 0.31]]}}, "values": {"volume_Å3_per_atom": 24.27, "density_g_per_cm3": 9.34, "formation_energy_eV_per_atom": -0.667, "band_gap_eV": 0.0, "magnetic_order": "none"}, "measured": ["Measured at an unlisted temperature: a = 3.440 Å and c = 9.350 Å (Physica B and C (Netherland) 99, 121, 1980; COD 1537921). The relaxed volume is 1.3% larger. In the measured cell, the relaxed fractional coordinates put every atom within 0.13 Å of its measured place. One Pb atom's 2 nearest Se in the measured crystal lie at a mean of 2.90 Å, and in the relaxed one the same atoms lie at a mean of 3.04 Å. One Ta atom's 6 nearest Se in the measured crystal lie at a mean of 2.66 Å, and in the relaxed one the same atoms lie at a mean of 2.60 Å. Either the calculation or the measurement may be at fault, since published coordinates are often much less sure than the cell."], "notes_on_the_results": {"notes": ["Relaxed PbTaSe₂: space group P-6m2, 4 atoms in the primitive cell, 24.27 Å³ per atom, 9.34 g/cm³", "Neighbours: Pb has 2 Se at 3.04 Å (180° apart) and 6 Pb at 3.45 Å. Ta has 6 Se at 2.60 Å and 6 Ta at 3.45 Å [TaSe₆ trigonal prism]. Se has 3 Ta at 2.60 Å and 1 Pb at 3.04 Å.", "DFT ends in this structure both from the starting structure and from a learned potential's guess.", "Formation energy: −0.667 eV per atom, from fcc Pb (space group Fm-3m), bcc Ta (space group Im-3m) and trigonal Se (space group P3_121).", "Magnetism: no moments. No lower state came from starting with parallel spins.", "Band gap (vdW-DF3-opt2): none, so it is a metal. The density of states at the Fermi level, averaged over about 0.1 eV, is 0.48 per eV per atom."]}, "run_times": {"this_calculation": ["VASP, vdW-DF3-opt2 single point, 4 runs (4 atoms, light settings): from 24 s (324 k-points) to 56 s (324 k-points, spin-polarised) on 16 vCPUs, summing to 2.5 min.", "The learned potential PET-OMat, finite-difference Hessian to precondition DFT's relaxation, 3 runs (4 atoms): 7 s each on 4 vCPUs (Intel Xeon), summing to 21 s.", "VASP, vdW-DF3-opt2 relaxation, 3 runs (4 atoms): from 71 s (147 k-points, 4 steps) to 2.6 min (1,536 k-points, 3 steps) on 16 vCPUs, summing to 5.1 min.", "VASP, vdW-DF3-opt2 single point with band energies (4 atoms, 720 k-points, bands at 120 k-points): 59 s on 16 vCPUs (AMD EPYC).", "Together these used 2.3 vCPU-hours."]}}